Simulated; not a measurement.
{"formula": "Rh3Zn2In2", "space_group": "C2/m", "property": "plasma frequency and Fermi velocity", "method": {"name": "r²SCAN", "program": "The DFT code and BoltzTraP2 26.3.1", "known_error": "In our tests on 28 metals, its plasma frequencies missed the measured ones by 13% in the median and were mostly too high, most of all in the magnets Fe and FeSn, at 1.7 and 2.6 times the measured."}, "notes": ["BoltzTraP2 interpolated the bands from 488 irreducible k-points. The sums over the Fermi surface are at 300 K, without spin–orbit coupling. The plasma frequency is Drude's, unscreened. All electrons are taken to have one mean free path λ, which isn't calculated. Correlations that make electrons heavier are left out."], "values": {"plasma_frequency_eV": 5.09, "rms_fermi_velocity_1e5_m_per_s": 6.15, "resistivity_times_mean_free_path_1e-16_ohm_m2": 12.4, "lowest_plasma_frequency_eV": 3.9, "highest_plasma_frequency_eV": 5.78, "resistivity_times_mean_free_path_along_best_axis_1e-16_ohm_m2": 10.6, "resistivity_times_mean_free_path_along_worst_axis_1e-16_ohm_m2": 18.2}, "structure": {"cell": {"a": 7.714, "b": 4.449, "c": 7.537, "beta": 120.19}, "sites": [["Rh", "2a", 0, 0, 0], ["Rh", "4i", 0.4713, 0, 0.2732], ["Zn", "4i", 0.1962, 0, 0.3932], ["In", "4i", 0.2533, 0, 0.8421]], "relaxed_in": "r²SCAN", "starting_structure": "a calculated one from the Alexandria database"}, "ground_state": {"method": "r²SCAN", "program": "dft", "energy_above_hull_meV_per_atom": 102, "magnetic_order": "none"}, "notes_on_the_results": {"notes": ["The plasma frequency is 5.78 eV along b, 5.39 at 7° from a and 3.90 at 7° from the normal to the ab plane, with a root mean square of 5.09. On their own k-mesh, these sums have 0.42 states per eV and atom at the Fermi level.", "The resistivity times λ is 10.6 × 10⁻¹⁶ Ω m² along b, 10.9 at 5° from a and 18.2 at 5° from the normal to the ab plane, with a harmonic mean of 12.4."]}, "run_times": {"this_property": ["r²SCAN single point with band energies, 3 runs (7 atoms, 405 k-points): from 7 s (bands at 182 k-points) to 12 s (bands at 488 k-points) on 16 vCPUs (AMD EPYC), summing to 30 s.", "BoltzTraP2, band interpolation and Boltzmann transport, 2 runs (7 atoms, 4 bands): 7 s (182 irreducible k-points) and 7 s (488 irreducible k-points) on 4 vCPUs (AMD EPYC).", "Together these used 8.9 vCPU-minutes."]}}